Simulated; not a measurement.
{"formula": "Rb2NaNbTe4", "space_group": "I-42m", "property": "electric field gradients and quadrupole couplings", "method": {"name": "r²SCAN+rVV10", "program": "dft", "known_error": "In our tests on 74 crystals, 83 quadrupole couplings of various elements lay typically 10% from the measured ones, and within 25% four times in five, though small ones can be far off."}, "notes": ["The gradients are for atoms at rest. Vzz is the tensor's principal value of largest size. A coupling is the size of eQVzz/h, for the isotope's tabulated quadrupole moment Q (Stone, IAEA, INDC(NDS)-0833, 2021).", "Spin–orbit coupling is left out, which can move the gradients at and beside Te. In our tests it moved some heavy elements' by next to nothing, and Bi's in Bi₂Se₃ by over half.", "The remaining notes are on the crystal's structure and ground state.", "Without spin–orbit coupling, a narrow gap in r²SCAN+rVV10 of a compound of Sb, Te, Hg or Tl can be too wide as well as too narrow.", "With spin–orbit coupling a gap in r²SCAN+rVV10 is usually too narrow, so it needn't be nearer the real one than the gap without."], "caution": "Some of these results are doubtful; see the notes after them.", "structure": {"cell": {"a": 8.818, "c": 7.726}, "sites": [["Rb", "4c", 0, 0.5, 0], ["Na", "2a", 0, 0, 0], ["Nb", "2b", 0, 0, 0.5], ["Te", "8i", 0.1702, 0.1702, 0.2985]], "relaxed_in": "r²SCAN+rVV10", "starting_structure": "a calculated one from the Alexandria database"}, "values": {"sites": {"Rb": {"Vzz_1e21_V_per_m2": -4.46, "asymmetry": 0.99, "isotope": "87Rb", "quadrupole_coupling_size_MHz": 14.4, "highest_NQR_line_MHz": 8.3}, "Na": {"Vzz_1e21_V_per_m2": -0.79, "asymmetry": 0.0, "Vzz_axis": "along c", "isotope": "23Na", "quadrupole_coupling_size_MHz": 1.97, "highest_NQR_line_MHz": 0.987}, "Nb": {"Vzz_1e21_V_per_m2": -0.91, "asymmetry": 0.0, "isotope": "93Nb", "quadrupole_coupling_size_MHz": 7.05, "highest_NQR_line_MHz": 1.17}, "Te": {"Vzz_1e21_V_per_m2": 3.69, "asymmetry": 0.07}}}, "ground_state": {"method": "r²SCAN+rVV10", "program": "dft", "energy_above_hull_meV_per_atom": 35, "magnetic_order": "none"}, "notes_on_the_results": {"notes": ["Where the asymmetry is near 1, Vzz's sign and axis say little."]}, "run_times": {"this_property": ["r²SCAN+rVV10 single point with electric field gradients (8 atoms, 5×5×5 k-mesh): 31 s on 4 vCPUs (Intel Xeon)."]}}